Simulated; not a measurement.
{"formula": "NaTl2InBr6", "space_group": "R-3", "property": "relaxed structure and formation energy", "method": {"name": "r²SCAN+rVV10", "program": "our DFT code"}, "notes": ["The values with spin–orbit coupling rest on a further run, with no atom moved. All the others leave it out. In our tests on six compounds, our DFT code and VASP differed by 0.01 eV per atom on average in the coupling's effect on the formation energy.", "The hull is built from a list of measured and predicted phases of these elements, in the same method. Most of those were relaxed by a learned potential and then loosely by DFT, which in a few left the potential's cell as it was.", "Without spin–orbit coupling, which lowers free atoms of Tl, Pb, Bi and Po, the cohesive energy is too high.", "The formation energy is relative to bcc Na, hcp Tl, fcc In and solid Br₂.", "Our list of phases has no other structure of this formula, so none was compared.", "Without spin–orbit coupling, the gap in r²SCAN+rVV10 of a halide of Tl or Pb is typically about 10% too narrow."], "structure": {"cell": {"a": 7.831, "c": 17.81}, "sites": [["Na", "3a", 0, 0, 0], ["Tl", "6c", 0, 0, 0.2585], ["In", "3b", 0, 0, 0.5], ["Br", "18f", 0.0229, 0.4322, 0.2524]], "relaxed_in": "r²SCAN+rVV10", "before_relaxation": {"source": "a calculated one from the Alexandria database", "space_group": "R3", "cell": {"a": 7.908, "c": 19.105}, "sites": [["Na", "3a", 0, 0, 0], ["Tl", "3a", 0, 0, 0.2238], ["Tl", "3a", 0, 0, 0.7287], ["In", "3a", 0, 0, 0.5058], ["Br", "9b", 0.0287, 0.5989, 0.2583], ["Br", "9b", 0.0963, 0.3482, 0.0945]]}}, "values": {"formation_energy_eV_per_atom": -1.135, "energy_above_hull_meV_per_atom": 23, "cohesive_energy_eV_per_atom": 2.87, "band_gap_eV": 2.77, "gap_is_direct": false, "least_direct_gap_eV": 3.01, "density_g_per_cm3": 5.4, "volume_Å3_per_atom": 31.53, "magnetic_order": "none", "formation_energy_with_spin_orbit_eV_per_atom": -1.096, "band_gap_with_spin_orbit_eV": 2.75, "least_direct_gap_with_spin_orbit_eV": 2.94, "dimensions_of_bonding": 3, "is_polar": false, "nearest_neighbours_Å": {"In–Br": 2.67, "Na–Br": 2.88, "Tl–Br": 3.3}, "neighbours": {"Na": "6 Br at 2.88 Å [NaBr₆ octahedron, angles 83 to 97°]", "Tl": "6 Br (3 at 3.30 and 3 at 3.54 Å) [3 more Br at 4.03 Å]", "In": "6 Br at 2.67 Å [InBr₆ octahedron]", "Br": "1 In at 2.67 Å, 1 Na at 2.88 Å and 2 Tl at 3.30 and 3.54 Å"}, "lowest_mixture_of_other_formulas": [{"formula": "Tl3InBr6", "space_group": "P4_2/m", "share_of_atoms": 0.667, "formation_energy_eV_per_atom": -0.996, "structure_is_by_analogy": true}, {"formula": "NaBr", "space_group": "Fm-3m", "share_of_atoms": 0.2, "formation_energy_eV_per_atom": -1.8, "structure_is_from": "the Materials Project"}, {"formula": "InBr3", "space_group": "C2/m", "share_of_atoms": 0.133, "formation_energy_eV_per_atom": -1.007, "structure_is_from": "the Materials Project"}], "energy_above_that_mixture_meV_per_atom": 23}, "notes_on_the_results": {"notes": ["DFT reaches this structure both by itself and after a learned potential has taken the relaxation's first steps. No distortion of lower symmetry was looked for, except any that an order of spins or orbitals brings, so the crystal may be unstable against one.", "The crystal's relaxation began in space group R3 with 10 atoms in the primitive cell, and ended within 0.03 Å of the higher symmetry of space group R-3.", "Through its 6 Br, Na shares edges with 6 Tl, and corners with 6 In. Through its 6 Br, Tl shares a face with 1 In, edges with 3 Na and 3 Tl, and corners with 3 In. Through its 6 Br, In shares faces with 2 Tl, and corners with 6 Na and 6 Tl.", "No moments survive from a start with parallel spins.", "The band gap is indirect, from a point near k = (0.12, −0.1, 1.19) to Γ. The least direct gap lies at a point near k = (0, 0, 0.17). Here k is in the reciprocal axes of the conventional cell."], "on_the_method": {"known_error": "On compounds with a large volume per atom in our tests, it missed measured formation enthalpies by 0.06 eV per atom and volumes by 1.7% on average. Its competing phases and elements may have used any of our builds. Put on one zero, their energies agreed within 0.13 meV per atom in nine of ten, but about one magnetic run in fifty ended in another state."}}, "run_times": {"relaxation_and_ground_state": ["The learned potential PET-MAD, first guess at the structure, which DFT may not use (10 atoms): 13 s on 4 vCPUs (Intel Xeon).", "Our DFT code, r²SCAN+rVV10 single point, 3 runs (10 atoms, 3×3×3 k-mesh): from 9 s to 30 s (spin-polarised) on 4 vCPUs (Intel Xeon), summing to 68 s.", "Our DFT code, r²SCAN+rVV10 relaxation, 3 runs (10 atoms): from 19 s (3×3×3 k-mesh, 2 steps) to 22 s (3×3×3 k-mesh, 7 steps) on 4 vCPUs (Intel Xeon), summing to 61 s.", "Our DFT code, r²SCAN+rVV10 relaxation (10 atoms, 5×5×5 k-mesh, 2 steps): 9 s on 16 vCPUs (Intel Xeon).", "Our DFT code, r²SCAN+rVV10 single point with band energies (10 atoms, 3×3×3 k-mesh, bands at 47 k-points): 9 s on 16 vCPUs (Intel Xeon).", "Our DFT code, r²SCAN+rVV10 single point with band energies, 2 runs (10 atoms, 3×3×3 k-mesh): 14 s (bands at 15 k-points) and 18 s (bands at 25 k-points) on 4 vCPUs (Intel Xeon).", "Our DFT code, r²SCAN+rVV10+SOC single point with band energies (10 atoms, 3×3×3 k-mesh, bands at 10 k-points): 10 s on 16 vCPUs (Intel Xeon).", "Together these used 19 vCPU-minutes."]}}